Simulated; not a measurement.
{"series": "Core levels of the products of the adsorption of the hydrides of Si, P, S and Cl on bare α-Al₂O₃(1-102)", "what_changes": "the element", "about": "These values are gathered from the members' own records, and the series may have further members that aren't given here. A pair of members is compared in the methods that have both. The methods disagree on it if two put it in opposite orders, each by more than any stated margin, and it's otherwise too close to tell if one is within that margin. Signs are counted likewise. A percentage is null where the mean size is within the margin. Agreement between methods doesn't show that they're right.", "quantities": [{"quantity": "shift of the named atom's line from the free molecule's, in eV", "methods_and_checks": ["Plane-wave PAW DFT in VASP 6.6.1, as the difference of total energies with and without a core hole, corrected on a surface for the hole's periodic images. Each functional takes the same structure, which r²SCAN+rVV10 in our DFT code relaxed, mostly from a learned potential's proposal. Each element's binding energies are tied to one measured line, so the functionals' agreement on their size shows little, and it's their changes between members that test them. The runs have a frozen core, and on our test molecules r²SCAN's 2p shifts of Al, Si, P and S were on average 6 to 7% larger than all-electron PySCF's, by up to 0.6 eV, and some metals' were off by as large a share or more. A small shift whose initial- and final-state parts nearly cancel can be off by a larger one. A member with unlike atoms of an element gives the sort that its note names. Unless the quantity names an element, that atom can be of another element from one member to the next, as the one that binds comes first. Outside metals each face has its own zero, its vacuum level, so a change of binding energy between faces includes that of their potentials, and spectra wouldn't show it as it stands. Members can differ in their site and coverage, and their own records have the known errors."], "members": [{"member": "H2S", "note": "2p3/2 of S in SH, bonded to H, and to Al of the surface; counted from free H2S's S bonded to 2 H; its sort is unchecked against measurements", "r²SCAN": -3.16, "HSE06": -3.19, "PBEsol": -3.08}, {"member": "HCl", "note": "2p3/2 of Cl, bonded to Al of the surface; counted from free HCl's Cl bonded to H; its sort is unchecked against measurements", "r²SCAN": -3.78, "HSE06": -3.83, "PBEsol": -3.71}], "agreement": {"margin": 0.1, "all methods": {"on_each_member's_sign": {"agree": 2, "disagree": 0}, "on_each_pair's_order": {"agree": 1, "disagree": 0}}, "HSE06 against r²SCAN": {"on_each_member's_sign": {"agree": 2, "disagree": 0}, "on_each_pair's_order": {"agree": 1, "disagree": 0}, "mean_difference": -0.04, "mean_absolute_difference_as_percent_of_the_mean_size": 1.2, "mean_absolute_difference_in_changes_between_members_as_percent_of_their_mean_size": 3.2}, "PBEsol against r²SCAN": {"on_each_member's_sign": {"agree": 2, "disagree": 0}, "on_each_pair's_order": {"agree": 1, "disagree": 0}, "mean_difference": 0.075, "mean_absolute_difference_as_percent_of_the_mean_size": 2.2, "mean_absolute_difference_in_changes_between_members_as_percent_of_their_mean_size": 1.6}}}, {"quantity": "shift from the substrate's own line, of a surface atom that the species has changed, in eV", "methods_and_checks": ["Plane-wave PAW DFT in VASP 6.6.1, as the difference of total energies with and without a core hole, corrected on a surface for the hole's periodic images. Each functional takes the same structure, which r²SCAN+rVV10 in our DFT code relaxed, mostly from a learned potential's proposal. Each element's binding energies are tied to one measured line, so the functionals' agreement on their size shows little, and it's their changes between members that test them. The runs have a frozen core, and on our test molecules r²SCAN's 2p shifts of Al, Si, P and S were on average 6 to 7% larger than all-electron PySCF's, by up to 0.6 eV, and some metals' were off by as large a share or more. A small shift whose initial- and final-state parts nearly cancel can be off by a larger one. A member with unlike atoms of an element gives the sort that its note names. Unless the quantity names an element, that atom can be of another element from one member to the next, as the one that binds comes first. Outside metals each face has its own zero, its vacuum level, so a change of binding energy between faces includes that of their potentials, and spectra wouldn't show it as it stands. Members can differ in their site and coverage, and their own records have the known errors."], "members": [{"member": "H2S", "note": "2p3/2 of surface Al bonded to 5 O, and to S of the species; its sort is unchecked against measurements", "r²SCAN": -0.18, "HSE06": -0.13, "PBEsol": -0.15}, {"member": "HCl", "note": "2p3/2 of surface Al bonded to 5 O, and to Cl of the species; its sort is unchecked against measurements", "r²SCAN": 0.07, "HSE06": 0.11, "PBEsol": 0.08}], "agreement": {"margin": 0.1, "all methods": {"on_each_member's_sign": {"agree": 1, "disagree": 0, "too_close_to_tell": 1}, "on_each_pair's_order": {"agree": 1, "disagree": 0}}, "HSE06 against r²SCAN": {"on_each_member's_sign": {"agree": 1, "disagree": 0, "too_close_to_tell": 1}, "on_each_pair's_order": {"agree": 1, "disagree": 0}, "mean_difference": 0.045, "mean_absolute_difference_as_percent_of_the_mean_size": 36.0, "mean_absolute_difference_in_changes_between_members_as_percent_of_their_mean_size": 4.0}, "PBEsol against r²SCAN": {"on_each_member's_sign": {"agree": 1, "disagree": 0, "too_close_to_tell": 1}, "on_each_pair's_order": {"agree": 1, "disagree": 0}, "mean_difference": 0.02, "mean_absolute_difference_as_percent_of_the_mean_size": 16.0, "mean_absolute_difference_in_changes_between_members_as_percent_of_their_mean_size": 8.0}}}]}